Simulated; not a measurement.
{"formula": "C7H10O4S2", "space_group": "Cc", "property": "refractive index and optical absorption", "method": {"name": "r²SCAN+rVV10 by independent particles, moved to HSE06's gap, without excitons, local fields, phonons or spin–orbit coupling", "program": "dft", "known_error": "In our tests on three crystals of molecules or rare-gas atoms the refractive index was 6 to 9% too high, partly because their relaxed cells are denser than the measured ones."}, "notes": ["The onsets rest on HSE06's gap, which is too narrow in such crystals, and leave out excitons, which lower a real edge and so take back much of that error, or reverse it. In our two tests, that gap lay 0.3 and 0.4 eV above the measured edge of absorption.", "Coordinates of k are in the reciprocal axes of the conventional cell.", "The remaining notes are on the crystal's structure and ground state.", "In a crystal of molecules, the gap in r²SCAN+rVV10 was typically 35 to 45% narrower than by G₀W₀ in our tests."], "structure": {"cell": {"a": 13.131, "b": 7.3, "c": 9.786, "beta": 100.77}, "sites": [["C", "4a", 0, 0.0284, 0], ["C", "4a", 0.06, 0.1191, 0.5882], ["C", "4a", 0.1467, 0.3877, 0.2148], ["C", "4a", 0.2742, 0.3976, 0.0758], ["C", "4a", 0.303, 0.1118, 0.9484], ["C", "4a", 0.3549, 0.2837, 0.0213], ["C", "4a", 0.362, 0.0621, 0.4597], ["H", "4a", 0.0474, 0.1031, 0.9382], ["H", "4a", 0.1022, 0.2081, 0.5287], ["H", "4a", 0.0822, 0.418, 0.1306], ["H", "4a", 0.1141, 0.0615, 0.6758], ["H", "4a", 0.1228, 0.2918, 0.2873], ["H", "4a", 0.1761, 0.5143, 0.2665], ["H", "4a", 0.32, 0.1641, 0.3902], ["H", "4a", 0.3741, 0.1118, 0.5673], ["H", "4a", 0.4387, 0.036, 0.4352], ["H", "4a", 0.4622, 0.378, 0.5619], ["O", "4a", 0.2154, 0.13, 0.8825], ["O", "4a", 0.2276, 0.2965, 0.1588], ["O", "4a", 0.2566, 0.4425, 0.5488], ["O", "4a", 0.4503, 0.2812, 0.8], ["S", "4a", 0.3983, 0.4178, 0.8773], ["S", "4a", 0.4657, 0.2471, 0.1613]], "relaxed_in": "r²SCAN+rVV10", "starting_structure": "a measured one from the Crystallography Open Database"}, "values": {"refractive_index_at_long_wavelengths": 1.7, "electronic_permittivity": 2.88, "refractive_index_at_589_nm": 1.72, "refractive_index_at_589_nm_by_polarisation": {"along b": 1.71, "nearly perpendicular to the ab plane": 1.72, "at 3° from a": 1.74}, "birefringence_at_long_wavelengths": 0.03, "birefringence_at_589_nm": 0.032, "abbe_number": 38, "onset_of_direct_absorption_at_1_per_μm_eV": 4.42, "onset_above_band_gap_eV": 0.06, "onset_of_direct_absorption_at_10_per_μm_eV": 4.53, "direct_absorption_at_589_nm_per_μm": 0, "efficiency_of_an_ideal_solar_cell_0.5_μm_thick_by_direct_absorption_percent": 0.0}, "ground_state": {"method": "r²SCAN+rVV10", "program": "dft", "energy_above_hull_meV_per_atom": 241, "magnetic_order": "none"}, "notes_on_the_results": {"notes": ["Every transition is moved up by 1.10 eV, which makes the least direct gap 4.39 eV, as in HSE06. The band gap in HSE06 is 4.36 eV, and without phonons nothing is absorbed between the two.", "The transition across r²SCAN+rVV10's least direct gap, at the zone-boundary point k = (1, 0, 0), is weak: its Kane energy 2|p|²/m is 0.03 eV, as a mean over polarisations. The first transition at that point whose mean Kane energy is 1 eV or more lies 3.02 eV higher.", "The polarisations' onsets lie close together: their spread, from where one reaches 1 per μm to where all do, is 0.07 eV.", "Up to 11 eV, the mean ε₂, smoothed by 0.1 eV, has 8 peaks, of which the lowest in energy and the most prominent are 0.87 at 4.6 eV, 2.6 at 8.1 eV, 3.2 at 9.2 eV and 3.1 at 10.1 eV.", "The remaining notes are on the crystal's structure and ground state.", "Its volume ends 6% smaller than in the measured structure from which it began. The calculation leaves out thermal and zero-point expansion."]}, "run_times": {"this_property": ["HSE06 single point with band energies (46 atoms, 18 k-points, bands at 4 k-points): 43 s on 16 vCPUs (AMD EPYC).", "r²SCAN+rVV10 single point with independent-particle optics (46 atoms, 48 k-points, 24-point k-mesh for the optics, 186 bands, k·p interpolation between the k-points): 68 s on 16 vCPUs (AMD EPYC).", "r²SCAN+rVV10 single point with independent-particle optics (46 atoms, 48 k-points, 1 k-point for the optics, 65 empty bands): 36 s on 16 vCPUs (AMD EPYC).", "Together these used 39 vCPU-minutes."]}}